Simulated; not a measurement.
{"formula": "La2Sc4Ge3O2", "space_group": "I4/mmm", "property": "relaxed structure and formation energy", "method": {"name": "r²SCAN", "program": "our DFT code", "known_error": "On alloys and other crystals with few anions or none in our tests, it missed measured formation enthalpies by 0.05 eV per atom and volumes by 1.5% on average. Its competing phases and elements may have used any of our builds. Put on one zero, their energies agreed within 0.13 meV per atom in nine of ten, but about one magnetic run in fifty ended in another state."}, "notes": ["A learned potential took the relaxation's first steps, and DFT finished it. No distortion of lower symmetry was looked for, except any that an order of spins or orbitals brings, so the crystal may be unstable against one.", "The hull is built from a list of measured and predicted phases of these elements, in the same method. Most of those were relaxed by a learned potential and then loosely by DFT, which in a few left the potential's cell as it was.", "In our tests the cohesive energies of 22 transition metals missed by 0.4 eV per atom on average, and a compound carries its elements' errors in proportion.", "The states at the Fermi level are averaged over about 0.1 eV.", "A label such as Ge1 counts that element's sites, in the structure's order.", "Our list of phases has no other structure of this formula, so none was compared.", "r²SCAN can give a metal moments that are too large, or that the real one lacks, and can choose the wrong order."], "caution": "Some of these results are doubtful; see the notes after them.", "values": {"formation_energy_eV_per_atom": -1.826, "energy_above_hull_meV_per_atom": 27, "cohesive_energy_eV_per_atom": 5.58, "band_gap_eV": 0.0, "states_at_fermi_level_per_eV_per_atom": 0.32, "unenhanced_sommerfeld_coefficient_mJ_per_K2_per_mol_of_atoms": 0.75, "density_g_per_cm3": 5.29, "volume_Å3_per_atom": 20.17, "magnetic_order": "ferromagnetic", "kind_of_order_is_decided_in_this_method": false, "net_moment_μB_per_formula_unit": 1.58, "dimensions_of_bonding": 3, "is_polar": false, "nearest_neighbours_Å": {"Sc–O": 2.17, "La–O": 2.65, "Sc–Ge": 2.82}, "neighbours": {"La": "1 O at 2.65 Å, 5 Ge (4 at 3.16 and 1 at 3.41 Å), 4 Sc at 3.56 Å and 4 La at 4.01 Å", "Sc": "2 O at 2.17 Å (170° apart), 4 Ge (2 at 2.82 and 2 at 2.96 Å), 5 Sc (4 at 3.05 and 1 at 3.63 Å) and 2 La at 3.56 Å", "Ge1": "8 Sc at 2.82 Å [cube]", "Ge2": "4 Sc at 2.96 Å and 5 La (4 at 3.16 and 1 at 3.41 Å)", "O": "4 Sc at 2.17 Å and 1 La at 2.65 Å [OSc₄La square pyramid]"}, "shortest_distances_of_other_pairs_Å": {"Ge–Ge": 3.84}, "lowest_mixture_of_other_formulas": [{"formula": "La2Sc2Ge2O", "space_group": "I4/mmm", "share_of_atoms": 0.579, "formation_energy_eV_per_atom": -1.674, "structure_is_from": "Alexandria"}, {"formula": "Sc5Ge3O", "space_group": "P6_3/mcm", "share_of_atoms": 0.223, "formation_energy_eV_per_atom": -1.495, "structure_is_by_analogy": true}, {"formula": "Sc2O3", "space_group": "Ia-3", "share_of_atoms": 0.124, "formation_energy_eV_per_atom": -3.857, "structure_is_from": "the Materials Project"}, {"formula": "La2Sc3Ge4", "space_group": "Pnma", "share_of_atoms": 0.074, "formation_energy_eV_per_atom": -0.978, "structure_is_by_analogy": true}], "energy_above_that_mixture_meV_per_atom": 27}, "structure": {"cell": {"a": 4.318, "c": 23.801}, "sites": [["La", "4e", 0, 0, 0.3046], ["Sc", "8g", 0, 0.5, 0.0763], ["Ge", "2a", 0, 0, 0], ["Ge", "4e", 0, 0, 0.1613], ["O", "4e", 0, 0, 0.4161]], "relaxed_in": "r²SCAN", "before_relaxation": {"source": "a calculated one from the Alexandria database", "space_group": "I4/mmm", "cell": {"a": 4.341, "c": 23.807}, "sites": [["La", "4e", 0, 0, 0.3053], ["Sc", "8g", 0, 0.5, 0.0764], ["Ge", "2a", 0, 0, 0], ["Ge", "4e", 0, 0, 0.1628], ["O", "4e", 0, 0, 0.4155]]}}, "repeats": [{"of": "relaxation and ground state", "report": ["VASP relaxed La₂Sc₄Ge₃O₂ again in r²SCAN, from our DFT code's structure but with its own starting spins, with VASP's own PAW files and energies of the elements. Our DFT code's values are in brackets.", "It has space group I4/mmm, with a = 4.318 Å (4.318 Å), c = 23.795 Å (23.801 Å), and no atom shifted by more than 0.008 Å within the cell.", "Formation energy: −1.832 eV per atom (−1.826).", "Volume: 20.17 Å³ per atom (20.17).", "Gap: 0.00 eV (0.00).", "Net moment: 1.56 μB per formula unit (1.58).", "Largest site moment: 0.12 μB (0.13).", "Magnetism: undecided, since no order with opposed spins was tried. The results here are for parallel spins, which make it ferromagnetic, with a net moment of 1.56 μB per formula unit (μ₀M = 0.082 T). The moments within atomic spheres, whose radii are about 0.4 of each atom's shortest bond and so grow with it, are La 0.12, Sc 0.06 μB.", "This is the lowest state found from two collinear starts. On the structure relaxed from parallel spins, rougher runs with fewer k-points give the states these energies in meV per La: parallel, 0; no moments, +87. With each relaxed and with the full k-points, the best other state lies 78 meV per La higher. Most of the moment lies outside the spheres of the atoms that count as magnetic, so these energies aren't couplings between those atoms' spins, and aren't counted as such."], "run_times": {"this_calculation": ["The learned potential PET-OMat, finite-difference Hessian to precondition DFT's relaxation, 2 runs (11 atoms): 16 to 17 s each on 4 vCPUs (Intel Xeon)."]}}], "notes_on_the_results": {"notes": ["A rougher run with slight opposed spins ended close enough in energy to parallel spins that those may not be the lowest, so the kind of order isn't decided.", "The formation energy is relative to double hcp La, hcp Sc (ferromagnetic in r²SCAN, unlike the real metal; the moments lower that metal by about 40 meV per Sc atom), diamond Ge and O₂ molecules."]}, "run_times": {"relaxation_and_ground_state": ["The learned potential PET-MAD, first guess at the structure, which DFT may not use (11 atoms): 15 s on 4 vCPUs (Intel Xeon).", "Our DFT code, r²SCAN single point, 7 runs (11 atoms): from 9 s (49 k-points, spin-polarised) to 39 s (243 k-points, spin-polarised, light settings) on 4 vCPUs, summing to 2.2 min.", "Our DFT code, r²SCAN single point, 4 runs (spin-polarised): from 15 s to 22 s (both of those: 22 atoms, 100 k-points, light settings) on 16 vCPUs (AMD EPYC), summing to 75 s.", "Our DFT code, r²SCAN relaxation, 2 runs (11 atoms, 243 k-points): 13 s (6 steps) and 14 s (spin-polarised, 5 steps) on 16 vCPUs (AMD EPYC).", "Our DFT code, r²SCAN single point with band energies (11 atoms, 512 k-points, bands at 127 k-points, spin-polarised): 26 s on 16 vCPUs (AMD EPYC).", "Together these used 44 vCPU-minutes."]}}